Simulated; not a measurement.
{"formula": "Zr5SnSb3", "space_group": "P6_3/mcm", "property": "optical response and colour of a metal", "method": {"name": "r²SCAN", "program": "dft", "known_error": "In our tests on 21 metals, its reflectance near 633 nm missed the measured one by 4 percentage points in the median, but by 19 to 28 in copper, TiN and AuAl₂, and in an earlier test by 38 in VN."}, "notes": ["The spectrum is that of independent particles, without local fields or spin–orbit coupling. The free electrons' damping isn't calculated, but taken as 0.1 eV. The transitions between bands are smeared by 0.1 eV, and their lifetimes, which would smooth peaks and dips, are left out.", "A reflectance is a flat surface's at normal incidence, and the colour is that of its mirror reflection in daylight. They and ε are means over polarisations. The film is free-standing and has that mean ε, and the sunlight is AM1.5G. The sphere is far smaller than the wavelength, and a value for a range is a mean over photon energy.", "The lowest plasmon is taken as the first energy at which ε₁ rises through zero with an ε₂ under 2, or under 5 if that zero is sharp. The strongest peak of energy loss can lie far higher. Over 8 eV ε₁ often grazes zero, so the plasmon can be many eV wide, and another zero could have counted. Its energy hasn't been tested against measurement."], "structure": {"cell": {"a": 8.817, "c": 5.913}, "sites": [["Zr", "4d", "1/3", "2/3", 0], ["Zr", "6g", 0.2813, 0, 0.25], ["Sn", "2b", 0, 0, 0], ["Sb", "6g", 0.612, 0, 0.25]], "relaxed_in": "r²SCAN", "starting_structure": "a calculated one from the Open Quantum Materials Database"}, "values": {"unscreened_plasma_energy_of_free_electrons_eV": 2.86, "least_unscreened_plasma_energy_over_polarisations_eV": 2.62, "polarisation_of_plasmon_and_onset": "along c", "lowest_plasmon_eV": 16.92, "interband_onset_eV": null, "reflectance_percent": {"450 nm": 45, "550 nm": 49, "633 nm": 53, "650 nm": 53}, "permittivity_at_633_nm": {"ε1": -0.2, "ε2": 18}, "interband_ε2": {"0.5 eV": 53, "0.75 eV": 54, "1 eV": 42, "1.25 eV": 32, "1.5 eV": 26, "2 eV": 18, "3 eV": 14, "5 eV": 13}, "plasmonic_quality_−ε1/ε2_at_633_nm": 0.01, "colour_CIELAB": {"L*": 75, "a*": 2, "b*": 5, "C*": 5}, "sunlight_absorbed_by_an_opaque_piece_percent": 44, "daylight_through_a_10_nm_film_percent": 28, "width_of_hyperbolic_range_eV": 0.0, "absorption_of_a_small_sphere_in_water_um2_per_um3": {"400 to 700 nm": 15, "700 to 1350 nm": 5.0}, "mean_interband_ε2_from_800_to_2500_nm": 41}, "ground_state": {"method": "r²SCAN", "program": "dft", "energy_above_hull_meV_per_atom": 33, "magnetic_order": "none"}, "notes_on_the_results": {"notes": ["The free electrons' plasma energy is 2.86 eV (2.6 across c and 3.3 along c). The plasmon is given for light polarised along c, where the crystal conducts best. That polarisation's ε₁ first rises through zero at 0.44 eV, but with an ε₂ of 72 that is too damped to count as a plasmon. The lowest zero that is sharp, or has little loss, is the plasmon at 16.92 eV.", "For light polarised along c, the ε₂ of the transitions between bands is already over 1 at 0.3 eV, the lowest energy that is looked at, so no onset is given. A clear window, in which it stays under 1 just above the plasmon, is looked for only where the plasmon lies under 5 eV.", "At 633 nm, by axis, ε is 1.2 + 19i across c and −2.9 + 17i along c. Depending on the polarisation, it reflects 52% across c and 54% along c, a contrast of 3 points by the unrounded values.", "The absorption of a small sphere of it in water has no strong, clear peak between 0.5 and 5 eV, but rises to 41 μm² per μm³ by 5 eV. The sphere's plasmon needs ε₁ near −3.5 and a small ε₂.", "From 4.34 eV to 5.30 eV, ε₁ is negative for one polarisation and positive for another, and that is the widest of several such stretches. But to count as hyperbolic it has to be larger in size than ε₂ in both, and no such range is 0.05 eV wide. Within that stretch it comes nearest at 4.68 eV, where ε is 2.2 + 13i across c and −2.6 + 14i along c."]}, "run_times": {"this_property": ["r²SCAN single point with independent-particle optics (18 atoms, 200 k-points, 283 bands, k·p interpolation between the k-points): 4.1 min on 4 vCPUs (Intel Xeon)."]}}